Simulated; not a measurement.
{"formula": "SmTbGeCl2", "space_group": "P3m1", "property": "band gap", "method": {"name": "HSE06, without phonons or spin–orbit coupling", "program": "our DFT code", "known_error": "In our tests on six semiconductors with 4f electrons in the core, HSE06's gap was narrower than the measured one, mostly an edge of absorption, by 0.35 eV on average and by up to 0.6."}, "notes": ["Real 4f levels can lie within the gap, and absorb light below it.", "The remaining notes are on the crystal's structure and ground state.", "Sm and Tb are calculated as trivalent, with their 4f electrons held in the core, so those moments and levels are left out. Their PAW files are pslibrary's, regenerated with an added f projector that was set by agreement with VASP.", "Sm's empty 4f level may really lie below the conduction band, and narrow the gap. Sm is really divalent in salts such as its diiodide, but is held trivalent here. So this crystal may really lie above a mixture that holds Sm²⁺."], "structure": {"cell": {"a": 4.123, "c": 9.111}, "sites": [["Sm", "1a", 0, 0, 0], ["Tb", "1b", "1/3", "2/3", 0.3586], ["Ge", "1c", "2/3", "1/3", 0.1822], ["Cl", "1a", 0, 0, 0.5248], ["Cl", "1b", "1/3", "2/3", 0.8266]], "relaxed_in": "r²SCAN+rVV10", "starting_structure": "a calculated one from the Open Quantum Materials Database"}, "values": {"band_gap_eV": 0.37, "gap_type": "indirect", "valence_top_at": "Γ", "conduction_bottom_at": "M", "least_direct_gap_eV": 0.83, "least_direct_gap_at": "M"}, "ground_state": {"method": "r²SCAN+rVV10", "program": "our DFT code", "energy_above_hull_meV_per_atom": 2, "band_gap_eV": 0.18, "magnetic_order_without_4f_moments": "none"}, "run_times": {"this_property": ["Our DFT code, HSE06 single point with band energies, 2 runs (5 atoms, 144 k-points): 77 s (bands at 6 k-points) and 95 s (bands at 2 k-points) on 16 vCPUs."]}}